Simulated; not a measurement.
{"formula": "SrZn(SO4)2", "space_group": "R-3", "property": "large polarons", "method": {"name": "r²SCAN, by Fröhlich's model and Feynman's solution of it, from the band masses, the Born charges and the vibrations at Γ", "program": "dft", "known_error": "In our tests on six simple semiconductors and halides, the electrons' coupling lay within 20% of the value that follows from measurements in five (listed by Devreese, arXiv:cond-mat/0004497) and was half of it in CuCl (whose measured phonon we took from memory), and holes, edges of d or f bands and compounds of Pb, Bi or Po weren't tested."}, "notes": ["Masses are in electron masses, at the polar phonons' energy from each band edge, and α is the Fröhlich coupling. The model leaves out short-range forces, which can trap a carrier whatever its α.", "Here k is in the reciprocal vectors of the cell that is given.", "The remaining notes are on the crystal's structure and ground state.", "The gap in r²SCAN is typically 20 to 30% too narrow, by our tests."], "caution": "Some of these results are doubtful; see the notes after them.", "structure": {"cell": {"a": 4.786, "c": 21.275}, "sites": [["Sr", "3a", 0, 0, 0], ["Zn", "3b", 0, 0, 0.5], ["S", "6c", 0, 0, 0.2468], ["O", "6c", 0, 0, 0.3166], ["O", "18f", 0.0056, 0.2974, 0.2258]], "relaxed_in": "r²SCAN", "starting_structure": "a calculated one from the Alexandria database"}, "values": {"electron_frohlich_coupling": 3.28, "electron_polaron_binding_meV": 159, "electron_polaron_mass_m_e": 1.1, "hole_frohlich_coupling": null, "hole_polaron_binding_meV": null, "hole_polaron_mass_m_e": null, "mean_longitudinal_polar_phonon_meV": 46}, "ground_state": {"method": "r²SCAN", "program": "dft", "energy_above_hull_meV_per_atom": 24, "magnetic_order": "none"}, "notes_on_the_results": {"notes": ["ε∞ is 2.83 and ε₀ is 9.49, and 1/ε∞ − 1/ε₀, as a mean over directions, is 0.248. The longitudinal polar modes that screen most lie between 18 and 149 meV. One mean stands for them only roughly.", "Electrons, at Γ: the conductivity mass is 0.52, and α uses ⟨√m⟩² = 0.52. Summed over the polar modes, α is 3.28, and with a mean phonon of 46 meV the length √(ħ/2mω) is 12.6 Å. The polaron is bound by 159 meV, and its mass is 1.1.", "Holes, at a point near k = (0.14, 0.43, 1): the conductivity mass is 3.6, and α uses ⟨√m⟩² = 6.6. Summed over the polar modes, α is 11.76, and with a mean phonon of 46 meV the length √(ħ/2mω) is 3.5 Å. The polaron is bound by 809 meV, and its mass is 9600. With the band's anisotropy, the coupling is taken to add to the polaron's mass as α = 19.70 would in a round band. By direction and band, the masses run from about 1.3 to 28 or more, so one mass stands for them only roughly. The polaron's binding and mass are unsure, since so strongly coupled a carrier may well trap itself and hop, which a large polaron's model doesn't describe. None of these numbers for the holes counts as a value, since in r²SCAN another valley at the zone-boundary point k = (0.5, 0, 0.5), or a flat stretch of the band, lies within 0.05 eV of their edge, and the model leaves that out."]}, "run_times": {"this_property": ["r²SCAN DFPT Γ-point phonons, permittivity and Born charges with their ground state (12 atoms, 81 k-points, further k-points of its own for the field's response): 23 s on 16 vCPUs (Intel Xeon).", "r²SCAN single point with band energies, 5 runs (12 atoms, 81 k-points): from 10 s (bands at 1 k-point) to 18 s (bands at 77 k-points) on 4 vCPUs (Intel Xeon), summing to 64 s.", "r²SCAN single point with band energies (12 atoms, 81 k-points, bands at 393 k-points): 16 s on 16 vCPUs (Intel Xeon).", "Together these used 15 vCPU-minutes."]}}